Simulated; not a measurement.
{"title": "The resistivity that dilute Cl adds to LiAl", "method": "Plane-wave PAW DFT in our DFT code, at 570 eV with a Fermi–Dirac smearing of 0.1 eV. In a small cell of 64 sites, r²SCAN relaxed each defect from one or more shaken starts with no symmetry, and the lowest end was searched for lower electronic and magnetic states in each functional but LAK, which is run without spin, and only where r²SCAN finds no moment. A moment that gains under 0.01 eV is dropped. That form, and up to two within 0.2 eV of it, were then relaxed with their symmetry held in a large cell of 256 sites at the crystal's own lattice, which chose between them. The resistivity is that of a lone defect in the infinite metal, to all orders in the large cell's self-consistent potential (on 3×3×3 k-points), and is averaged over its equivalent sites and orientations. One at.% is one defect for each 100 of the crystal's atoms. Between the sites, a separate search in that small cell began from the host's own relaxed interstitials, with the guest in the place of a neighbouring host atom. Up to five of its lowest new ends were further starts, and were ranked in the large cell too. One is taken if it's lower by about 0.02 eV or more. PBEsol, RPBE and LAK take the same structure, scaled to their own volume of the crystal. It's the cold, dilute limit, with no phonons, clusters or Kondo effect, and with no spin–orbit coupling unless that is named.", "our tests": "In our r²SCAN tests on about ten symmetric defects in six good metals, a denser mesh or a smearing of 0.04 eV changed the resistivity by at most 2%, and a cell of half the size by at most 4% (or 5% for one very weak scatterer). On 28 impurities' places, about twice as many fresh starts of the same kinds found nothing lower by more than about 0.01 eV, but other kinds of start often did. The functionals' spread is no bound on the error. Every guest between the sites also had a separate search, which began with it in a host atom's place. That found a lower form for about one in twelve, all in compounds, and their records give that form or tell of it. About half of all the guests between the sites also had a wider search in VASP, which led to a form lower than ours for about 4% of them, so some of the rest probably have one too. Where H, B, C, N, O, F, P, S, Cl or Ar stands for a host atom, it was also searched from farther off that site. That found a lower form or pair at about one site in five, as their records say. Other guests had that search only in a few roomy hosts. About 600 of the searched sites also had a wider search in VASP, which led to a still lower form or pair at about 4% of them, so some of the rest probably have one too.", "lab check": "This method passed its lab check on elemental metals. The main method differed from the measured residual resistivities of 67 solutes and vacancies, in 12 elemental metals, by 30% on average, where our limit for passing is 35%. The 6 vacancies were off by a factor of 1.6 on average (5 too high), and the 12 solutes in cobalt by a factor of 1.6 on average (11 too low). The worst was a magnetic solute, too low by a factor of 4.9 in r²SCAN, but within a quarter in three other functionals. The main method differed from 6 less certain values, among them Ru's only two, by a factor of 2.3 on average. We found no measurement for Rh, Ir or a compound.", "host": {"formula": "LiAl", "structure": "B32", "space group": "Fd-3m (227)", "a, b and c in r²SCAN, Å": [6.344, 6.344, 6.344]}, "defects": [{"defect": "Cl between the sites", "the added resistivity in the dilute limit, in µΩ·cm per at.%, as a mean over directions": {"r²SCAN": 127.0, "PBEsol": 81.2, "RPBE": 84.4, "LAK": 189.0}, "the methods' range, as % of their mean": 90, "that resistivity from the small cell, in r²SCAN": {"relaxed": 129.0}, "the relaxed defect, in r²SCAN": {"nearest atoms' distances from it, Å (and those of their sites in the perfect crystal)": ["1 Li at 2.23 (1.83)", "1 Al at 2.32 (1.58)", "1 Al at 2.32 (1.61)", "2 Li at 2.40 (2.34)"], "largest move of a host atom, Å": 0.77, "swelling of the crystal at a fixed number of sites, Å³, from the stress": 36.1}, "search": {"starts": 5, "of which ended in this form": 5}, "doubts": ["Some of these results are doubtful; see the notes after them."], "notes_on_the_results": {"doubts": ["A host atom has moved 0.77 Å from its site, so the name says only how the defect began, and the method is less reliable for it.", "Its r²SCAN energy of formation is about 0.3 eV lower than in the small cell, and so may not have converged."]}}, {"defect": "Cl on the Li site", "the added resistivity in the dilute limit, in µΩ·cm per at.%, as a mean over directions": {"r²SCAN": 14.1, "PBEsol": 9.3, "RPBE": 8.9, "LAK": 30.0}, "the methods' range, as % of their mean": 135, "that resistivity from the small cell, in r²SCAN": {"relaxed": 24.4, "with the host's atoms left on their sites": 23.0}, "the relaxed defect, in r²SCAN": {"nearest atoms' distances from it, Å (and those of their sites in the perfect crystal)": ["4 Li at 2.41 (2.75)", "4 Al at 2.81 (2.75)"], "largest move of a host atom, Å": 0.33, "swelling of the crystal at a fixed number of sites, Å³, from the stress": 17.8, "Bader charge, e": -1.09, "host atoms' median Bader charges, e": {"Li": 0.85, "Al": -0.85}}, "search": {"starts": 2, "of which ended in this form": 2}, "doubts": ["Some of these results are doubtful; see the notes after them."], "notes_on_the_results": {"doubts": ["The small cell's value is 73% higher, so the large one's may not have converged.", "In r²SCAN, PBEsol, RPBE and LAK the program warns that the defect's disturbance fills the supercell."]}}, {"defect": "Cl begun on the Al site, with a host atom displaced", "the added resistivity in the dilute limit, in µΩ·cm per at.%, as a mean over directions": {"r²SCAN": 146.0, "PBEsol": 97.0, "RPBE": 98.6, "LAK": 214.0}, "the methods' range, as % of their mean": 84, "that resistivity from the small cell, in r²SCAN": {"relaxed": 155.0, "with the host's atoms left on their sites": 147.0}, "the relaxed defect, in r²SCAN": {"nearest atoms' distances from it, Å (and those of their sites in the perfect crystal)": ["1 Li at 2.29 (2.16)", "1 Al at 2.31 (1.71)", "2 Li at 2.37 (2.37)", "1 Li at 2.39 (3.91)"], "largest move of a host atom, Å": 1.55, "distance from the site's middle, Å": 1.25, "swelling of the crystal at a fixed number of sites, Å³, from the stress": 20.7}, "search": {"starts": 2, "of which ended in this form": 2}, "doubts": ["Some of these results are doubtful; see the notes after them."], "notes_on_the_results": {"doubts": ["A host atom has moved 1.55 Å from its site, so the name says only how the defect began, and the method is less reliable for it."]}}], "series": ["The resistivity of Cl between the sites in conductors for wiring", "The resistivity of foreign atoms between the sites of LiAl", "The resistivity of Cl in place of an atom in conductors for wiring", "The resistivity of foreign atoms on the Li site of LiAl", "The resistivity of foreign atoms on the Al site of LiAl"], "structures, in r²SCAN": {"crystal": {"primitive vectors, Å": [[0.0, 3.1721, 3.1721], [3.1721, 0.0, 3.1721], [3.1721, 3.1721, 0.0]], "atoms, Å": ["Li 1.5861 1.5861 1.5861", "Li 0 0 0", "Al 4.7582 4.7582 4.7582", "Al 3.1721 3.1721 3.1721"], "supercell, in primitive vectors": [[4, 0, 0], [0, 4, 0], [0, 0, 4]]}, "Cl between the sites": {"place in the crystal, Å": [3.642, 2.702, 1.702], "nearest atoms, from there": ["Cl 0 0 0", "Li -0.738 0.738 -1.972", "Al 1.605 -1.605 -0.456", "Al -0.861 0.861 1.974", "Li -2.113 -1.132 -0.148", "Li 1.132 2.113 -0.148", "Al -2.224 2.224 -0.019", "Li -0.379 -2.784 1.454", "Li 2.784 0.379 1.454", "Al -0.415 -2.855 -1.777", "Al 2.855 0.415 -1.777", "Li 1.044 -1.044 3.165", "Li 1.135 -1.135 -3.272", "Al 1.182 2.052 3.099", "Al -2.052 -1.182 3.099", "Li -3.646 0.49 1.554", "Li -0.49 3.646 1.554", "Al -2.031 -1.164 -3.256", "Al 1.164 2.031 -3.256", "Al -3.626 0.512 -1.683", "Al -0.512 3.626 -1.683", "Al 2.704 -2.704 1.608", "Li 1.214 -4.321 -0.154", "Li 4.321 -1.214 -0.154", "Li -2.186 2.186 -3.382", "Li 2.944 -2.944 -2.106", "Li -2.406 2.406 3.234"]}, "Cl on the Li site": {"place in the crystal, Å": [1.586, 1.586, 1.586], "nearest atoms, from there": ["Cl 0 0 0", "Li -1.393 -1.393 -1.393", "Li 1.393 1.393 -1.393", "Li 1.393 -1.393 1.393", "Li -1.393 1.393 1.393", "Al 1.622 1.622 1.622", "Al -1.622 -1.622 1.622", "Al -1.622 1.622 -1.622", "Al 1.622 -1.622 -1.622", "Al 0 0 3.295", "Al 0 3.295 0", "Al -3.295 0 0", "Al 3.295 0 0", "Al 0 -3.295 0", "Al 0 0 -3.295", "Li 3.132 3.132 -0.034", "Li -3.132 -3.132 -0.034", "Li 3.132 -0.034 3.132", "Li 0.034 -3.132 3.132", "Li -3.132 -0.034 -3.132", "Li 0.034 3.132 -3.132", "Li -0.034 3.132 3.132", "Li -3.132 0.034 3.132", "Li -3.132 3.132 0.034", "Li -0.034 -3.132 -3.132", "Li 3.132 0.034 -3.132", "Li 3.132 -3.132 0.034"]}, "Cl begun on the Al site, with a host atom displaced": {"place in the crystal, Å": [4.758, 4.758, 4.758], "nearest atoms, from there": ["Li 0.694 -0.688 -0.694", "Cl -0.425 1.102 0.422", "Li -1.416 -1.609 1.416", "Li 1.657 1.486 1.483", "Li -1.485 1.488 -1.659", "Al 1.64 -1.657 1.655", "Al -1.655 -1.657 -1.641", "Al 1.784 1.656 -1.784", "Li 0.077 -3.216 -0.077", "Li -3.218 -0.002 0.019", "Li -0.019 -0.002 3.219", "Li 0.096 -0.071 -3.237", "Li 3.237 -0.071 -0.096", "Li 0.103 3.27 -0.104", "Al -1.957 1.887 1.957", "Al 0.052 -3.113 -3.118", "Al 3.118 -3.113 -0.052", "Al 3.18 3.156 -0.032", "Al 0.032 3.156 -3.181", "Al -3.167 -0.096 3.168", "Al 3.163 -0.021 3.176", "Al -3.176 -0.022 -3.163", "Al 0.018 -3.184 3.175", "Al -3.175 -3.184 -0.018", "Al 3.186 -0.064 -3.186", "Al -0.019 3.222 3.262", "Al -3.262 3.223 0.019"]}}, "run_times": ["r²SCAN relaxation of the perfect crystal in our DFT code (4 atoms): 9 s on 8 vCPUs (AMD EPYC).", "r²SCAN relaxations from several starts, without symmetry, in our DFT code, 4 runs (64 to 65 atoms): 182 to 627 s each on 16 vCPUs (AMD EPYC 9755, Intel Xeon, Intel Xeon 6975P-C).", "r²SCAN relaxation in our DFT code, 4 runs (256 to 257 atoms): 161 to 880 s each on 16 vCPUs (AMD EPYC, AMD EPYC 9755).", "r²SCAN search for lower electronic states in our DFT code, 3 runs (64 to 65 atoms): 77 to 287 s each on 16 vCPUs (Intel Xeon 6975P-C, Intel Xeon Platinum 8488C).", "PBEsol stresses of the perfect crystal, for its volume, in our DFT code (4 atoms): 9 s on 8 vCPUs (AMD EPYC).", "PBEsol search for lower electronic states in our DFT code, 3 runs (64 to 65 atoms): 33 to 117 s each on 16 vCPUs (AMD EPYC, AMD EPYC 9755).", "RPBE stresses of the perfect crystal, for its volume, in our DFT code (4 atoms): 9 s on 8 vCPUs (AMD EPYC).", "RPBE search for lower electronic states in our DFT code, 3 runs (64 to 65 atoms): 67 to 308 s each on 16 vCPUs (AMD EPYC 9755, Intel Xeon).", "r²SCAN residual resistivity in our DFT code, 8 runs (64 to 257 atoms): 157 to 1,358 s each on 16 vCPUs (AMD EPYC, AMD EPYC 9755, Intel Xeon, Intel Xeon 6975P-C, Intel Xeon Platinum 8488C).", "PBEsol residual resistivity in our DFT code, 2 runs (256 to 257 atoms): 380 to 658 s each on 16 vCPUs (AMD EPYC 9755, Intel Xeon).", "RPBE residual resistivity in our DFT code, in which at least one calculation stopped for want of memory, 2 runs: 252 to 489 s each on 16 vCPUs (AMD EPYC 9755, AMD EPYC 9R45).", "RPBE residual resistivity in our DFT code, 2 runs (256 to 257 atoms): 29 to 34 s each on one H100.", "LAK stresses of the perfect crystal, for its volume, in our DFT code (4 atoms): 12 s on 8 vCPUs (Intel Xeon).", "LAK residual resistivity in our DFT code, 2 runs (256 to 257 atoms): 812 to 1,264 s each on 16 vCPUs (Intel Xeon, Intel Xeon 6975P-C).", "r²SCAN single point on the perfect supercell in our DFT code, 2 runs (64 to 256 atoms): 9 to 19 s each on 16 vCPUs (AMD EPYC).", "PBEsol single point on the perfect supercell in our DFT code (256 atoms): 16 s on 16 vCPUs (Intel Xeon).", "RPBE single point on the perfect supercell in our DFT code (256 atoms): 14 s on 16 vCPUs (AMD EPYC).", "r²SCAN stresses of the perfect crystal, for its volume, in our DFT code (4 atoms): 12 s on 8 vCPUs (Intel Xeon).", "RPBE residual resistivity in our DFT code (256 atoms): 231 s on 16 vCPUs (AMD EPYC).", "PBEsol residual resistivity in our DFT code, in which at least one calculation stopped for want of memory: 405 s on 16 vCPUs (Intel Xeon 6975P-C).", "PBEsol residual resistivity in our DFT code (256 atoms): 31 s on one H100.", "LAK residual resistivity in our DFT code, in which at least one calculation stopped for want of memory: 203 s on 16 vCPUs (AMD EPYC).", "LAK residual resistivity in our DFT code (256 atoms): 58 s on one H100."]}